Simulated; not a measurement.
{"defect": "a dangling bond on Si, backed by two Ge and one Si", "passivant": "F", "place": "0.6 Å into the Si₀.₇₅Ge₀.₂₅ from interface 4, the lower (001) face of Si₀.₇₅Ge₀.₂₅ under SiO₂", "stack": "HfO₂/SiO₂ on Si₀.₇₅Ge₀.₂₅(001)", "series": ["one dangling bond's passivants (at H116, a dangling bond on Si, backed by two Ge and one Si) in a stack of HfO₂/SiO₂ on Si₀.₇₅Ge₀.₂₅(001), by the passivant", "F on the dangling bonds in a stack of HfO₂/SiO₂ on Si₀.₇₅Ge₀.₂₅(001)", "F, at the dangling bond that H116 leaves in a stack of HfO₂/SiO₂ on Si(001), and in stacks of the same bonding, by the channel's share of Ge"], "model": "The clean cell has 289 atoms and is 10.9 × 10.9 Å in the plane. It repeats 16 Å of Si₀.₇₅Ge₀.₂₅, 6 Å of amorphous SiO₂, 10 Å of amorphous HfO₂ and 6 Å of amorphous SiO₂, with no vacuum. The cell is a periodic stack of 16 Å of Si₀.₇₅Ge₀.₂₅(001), at Si's r²SCAN lattice in the plane, and 10 Å of amorphous HfO₂, of about 9.5 g/cm³, with 6 Å of amorphous SiO₂ between them on each side. The alloy is ordered, and its outermost plane on each face is all Si. The channel's two faces have 24 Si–O and 4 Si–H bonds, and 2 Si–Si between their own atoms. The film has just enough oxygen to close every shell. The learned potentials NEP89 and PET-MAD melted the film and cooled it over about 160 ps, with restraints that kept the faces' chosen bonds, the layers and a small dipole, and kept it from crystallising. It was chosen from several such quenches for a clean gap and a weak field in the channel, in r²SCAN, as HfO₂/SiO₂ on Si(001), whose elements were then changed. r²SCAN made and undid 12 defects in it, to let it settle, and relaxed its atoms and its period. A real interface has many local structures, and this is only one model.", "method": "Plane-wave PAW DFT in our DFT code, with waves that fade out about a cutoff of 510 eV and end at 561, the one k-point (¼, ¼, ¼) and 0.01 eV of Gaussian smearing. The meta-GGA r²SCAN and the screened hybrid HSE06 each relaxed all the atoms, at a fixed lattice. The learned potential PET-MAD, which knows no charge, relaxed 11 starts of the bare defect and 40 with the passivant, and proposed their forms. Rough neutral single points, and then the relaxed states' orbitals, suggested which charges could be stable with the Fermi level between about -1.6 and 2.5 eV on HSE06's scale below. No charge past ±4 was tried, nor past ±2 in a cell that differs from the clean one only by an O atom or an added H. r²SCAN relaxed the likeliest forms, and any that were built by rule, with the charge +1, 0 or −1 when bare and 0 with the passivant. In each charge that the passivated one held, it also relaxed any new form among the lowest two that another learned potential found from those forms and 32 or more distortions. For the passivated defect that search had two rounds, whose starts and forms are counted together, repeats included. The second had more and other distortions, and handed up to twice as many forms to r²SCAN. HSE06 relaxed the lowest of them, and further starts. Each charge's lowest state was then solved again with a free spin and a search for lower electronic states. A charge counts only if it stays at the defect, and its periodic images are removed by this study's own solution of Komsa and Pasquarello's model for layered dielectrics. The single points are only of the charges that HSE06 holds. So small a cell can't show a shallow level. A layer's band edges are calculated apart, in the same functional on a k-mesh, and lined up by the potential at its inner atoms. They are the bulk material's, and lack a thin layer's confinement, though a monolayer's are those of the lone sheet. A crystal's have r²SCAN's shift from spin–orbit coupling, which nothing else has, and a glass's lie in the tails of its bands. No energy has vibrations or temperature.", "known_errors": "Against 10 measured activation energies of H₂'s reaction with dangling bonds and of the H's loss, with zero-point terms, HSE06 was 0.35 eV off on average (16% of their size). That missed our marks, but beat predicting no change between like cases. The others' mean misses were: HISS 0.36 eV (17%), r²SCAN 0.39 eV (18%). At the Si and Ge of a channel, its barriers counted from H₂ in the gas were on average 0.33 eV too low (21%), and its energies to free an H atom 0.48 eV too high (18%). Some of the measured barriers count from H₂ dissolved in the oxide, which could move that first error by 0.1 eV (6%) either way. Those are all in Si, SiGe, SiC or SiO₂, and no other material's, passivant's or step's energy was checked. r²SCAN's anharmonic X–H stretches were on average 2.6% from 12 measured ones, some of them on free surfaces. That failed our check, as it did no better between like cases than predicting no change. Against 10 measured levels of dangling bonds at Si and SiC under SiO₂, HSE06 was 0.58 eV off on average (28% of the gap). That failed our check, as it did no better between like cases than predicting no change. On Si its +1/0 levels were on average 0.31 eV too low (28%), and its 0/−1 levels 0.13 eV too high (12%). On SiC those of a C adatom over a second-layer C, which may not be the measured centre, were 2.01 eV too high (62%). Against 46 measured levels of main-group defects in bulk crystals, placed in the middle of such stacks' channels, HSE06 gave a value for 43, and was 0.13 eV off on average (7% of the gap). That missed our marks, but beat predicting no change between like cases. Against 24 measured levels of transition metals placed likewise, HSE06 was 0.18 eV off on average (13% of the gap). That passed our check. Against 9 measured levels in insulators, which are less surely assigned, HSE06 gave a value for 7, and was 0.54 eV off on average (8% of the insulator's calculated gap), mostly too low. That missed our marks, but beat predicting no change between like cases. Against 36 measured valence offsets at insulators, HSE06 was 0.73 eV off on average (36% of their size), mostly too low. That missed our marks, but beat predicting no change between like cases. HSE06's isotropic hyperfine couplings were a median of 22% from 9 measured ones. That missed our marks, but beat predicting no change between like cases. This stack's HSE06 barrier for holes from amorphous HfO₂ into amorphous SiO₂, as a mean over its interfaces, is 0.54 eV (53%) under the median of 2 laboratories' measurements. A 4×4 k-mesh moved r²SCAN's formation energies of seven defects by up to 0.03 eV (about 1%) in a stack on Si that is 12 Å wide, and a Si vacancy's by 0.18 eV (about 5%) in one of 11 Å. The search for forms had one round unless the method says two, and it can miss a lower one, above all in a glass. After one round, a harder search put some charge over 0.1 eV lower in r²SCAN in 18 of 70 random defects, by 0.55 eV on average (19% of those formation energies) and up to 1.3. After two, a third round did so in 8 of 50 others, by 0.47 eV on average (23% of those formation energies) and up to 1.0. A state with fewer than two unpaired electrons had our DFT code's light search for lower electronic states, and its standard one lowered none of 180 such states. In 139 defects, VASP's r²SCAN levels on the same structures differed by 0.02 eV on average (0.8% of the first layer's HSE06 gap). In 73 cases drawn at random, a wider search from another seed found a passivated form over 0.1 eV lower in r²SCAN for 21, by up to 3.44 eV (74% of its binding energy). In 69 cases, VASP's r²SCAN binding energy on the same structures differed by 0.03 eV on average (0.5%).", "notes": ["The stack was built round an H atom at this site, so a larger passivant may have less room than one that was there as the insulator grew.", "In each charge the search preferred forms in which the passivant stays as a cap on that atom. One with other bonds can be lower.", "The lone interstitial: In HSE06's charge +1 it brings the new bonds Si52–F290 and Si63–F290. In HSE06's charge −1 it brings the new bond Si52–F290.", "Bare: At a level outside the gap of Si₀.₇₅Ge₀.₂₅, one of the two charges would in time give its carrier to those bands. It stays at the defect here, since this thin cell's gap is wider or its own atoms hold it.", "With the passivant: No other charge was run, as no form had an orbital at the defect that could take one in that range. This cell can't show a shallow level."], "conventions": "Edges, levels and orbitals count from each functional's own valence edge of Si₀.₇₅Ge₀.₂₅, where that layer comes nearest to the bare defect, though a lone interstitial inside that layer counts from the edge at its own place. A built-in field makes that edge vary with depth, which moves any energy that changes the charge. A binding energy is what it takes to remove the passivant, and a reaction energy is negative where passivation gives energy off. An energy at an edge or at mid-gap has the Fermi level there in Si₀.₇₅Ge₀.₂₅, and each defect in its lowest held charge. Atoms keep their numbers in the clean stack, added ones follow those, and z runs across the layers. Each near atom is at its periodic image nearest the defect, so a bond may cross the cell's edge. An IAO charge is an atom's charge in our DFT code's intrinsic atomic orbitals.", "band_edges_eV": {"HSE06": {"Si₀.₇₅Ge₀.₂₅": {"valence": 0.0, "conduction": 0.91}, "amorphous HfO₂": {"valence": -3.5, "conduction": 2.05}, "amorphous SiO₂": {"valence": -4.07, "conduction": 3.4}}, "HISS": {"Si₀.₇₅Ge₀.₂₅": {"valence": 0.0, "conduction": 1.17}, "amorphous HfO₂": {"valence": -3.94, "conduction": 2.42}, "amorphous SiO₂": {"valence": -4.61, "conduction": 3.93}}, "TASK": {"Si₀.₇₅Ge₀.₂₅": {"valence": 0.0, "conduction": 0.84}, "amorphous HfO₂": {"valence": -3.25, "conduction": 2.07}, "amorphous SiO₂": {"valence": -3.86, "conduction": 4.64}}, "r²SCAN": {"Si₀.₇₅Ge₀.₂₅": {"valence": 0.0, "conduction": 0.57}, "amorphous HfO₂": {"valence": -2.99, "conduction": 1.46}, "amorphous SiO₂": {"valence": -3.46, "conduction": 2.9}}, "G₀W₀ from HSE06, in the bulk crystal, on HSE06's scale, with no like correction to the defect's levels": {"known_error": "G₀W₀'s edges aren't shown to be better than the hybrids'. It has no vertex terms or vibrations, its gap of Si is 1.41 eV, or 26% over the 1.12 measured at room temperature, and a start from r²SCAN made seven crystals' gaps 6 to 15% narrower.", "Si₀.₇₅Ge₀.₂₅": {"valence": -0.55, "conduction": 0.63}}}, "binding_energy_eV": {"against a free F atom": {"with both in charge 0": {"HSE06": 5.35, "HISS": 5.49, "r²SCAN": 5.53}, "at the valence edge": {"HSE06": 5.35, "HISS": 5.49, "r²SCAN": 5.53}, "at mid-gap": {"HSE06": 5.35, "HISS": 5.49, "r²SCAN": 5.52}, "at the conduction edge": {"HSE06": 4.93, "HISS": 5.12, "r²SCAN": 5.23}}, "against interstitial F, as found at one place 6.5 Å into the Si₀.₇₅Ge₀.₂₅": {"at the valence edge, where HSE06 gives that the charge +1": {"HSE06": 2.3, "r²SCAN": 2.46}, "at mid-gap, where HSE06 gives that the charge +1": {"HSE06": 2.75, "r²SCAN": 2.74}, "at the conduction edge, where HSE06 gives that the charge −1": {"HSE06": 2.23, "r²SCAN": 2.39}}}, "reaction_energy_at_mid-gap_eV": {"exchanging atoms with F₂ molecules": {"HSE06": -4.57, "HISS": -4.84, "r²SCAN": -4.66}, "from HF, giving off 1/2 H₂": {"HSE06": -1.67, "HISS": -1.8, "r²SCAN": -1.85}}, "effect on the gap of Si₀.₇₅Ge₀.₂₅": {"bare, it has a deep level in the gap; with the passivant, it is neutral across the gap": ["HSE06", "HISS", "r²SCAN"]}, "lowest_held_charges_as_the_Fermi_level_rises_through_that_gap": {"bare": {"HSE06": ["0", "−1"], "HISS": ["0", "−1"], "TASK": ["0", "−1"], "r²SCAN": ["0", "−1"]}, "passivated": {"HSE06": ["0"], "HISS": ["0"], "r²SCAN": ["0"]}}, "charge_transition_levels_eV": {"bare": {"+1/0": {"HSE06": -0.3, "HISS": -0.25, "TASK": -0.45}, "0/−1": {"HSE06": 0.49, "HISS": 0.81, "TASK": 0.43, "r²SCAN": 0.28}}, "passivated": "No deep level was found."}, "agreement_of_the_functionals": {"spread_of_the_binding_energy_at_mid-gap": "0.17 eV, or 3% of HSE06's binding energy", "all_give_the_reaction_with_the_elements_one_sign": true, "all_give_one_effect_on_the_gap": true}, "bare_at_mid-gap_in_HSE06": [{"charge": "0", "net_spin_moment_mu_B": 1, "atoms": [{"atom": "Si6", "bonds_angstrom": {"Ge16": 2.363, "Ge9": 2.365, "Si5": 2.393}, "bond_angles_degrees": [103.6, 106.4, 109.9], "iao_charge": -0.01, "iao_charge_in_the_clean_stack": 0.11}], "largest_move_of_a_host_atom_angstrom": {"within 5 Å": 0.12, "beyond": 0.08}, "hirshfeld_spins": {"Si6": 0.55}, "hyperfine_couplings_MHz": [{"atom": "Si6", "isotope": "Si-29", "isotropic": -297.1, "principal_values": [-434.2, -229.7, -227.4]}, {"atom": "Si21", "isotope": "Si-29", "isotropic": -46.2, "principal_values": [-53.0, -43.4, -42.1]}, {"atom": "Si22", "isotope": "Si-29", "isotropic": -39.2, "principal_values": [-46.0, -36.2, -35.3]}, {"atom": "Si5", "isotope": "Si-29", "isotropic": -11.0, "principal_values": [-23.6, -5.5, -3.7]}], "localised_orbitals": [{"eV": -0.62, "spin": "up", "filling": 1.0, "share_on_the_near_atoms": 0.65, "largest_shares": {"Si6": 0.32, "Ge16": 0.05, "Si21": 0.05}}, {"eV": 0.89, "spin": "down", "filling": 0.0, "share_on_the_near_atoms": 0.74, "largest_shares": {"Si6": 0.39, "Si5": 0.07}}], "included_correction_for_periodic_images_eV": 0.0}], "passivated_in_HSE06": [{"charge": "0", "net_spin_moment_mu_B": 0, "atoms": [{"atom": "F290", "bonds_angstrom": {"Si6": 1.611}, "iao_charge": -0.53}, {"atom": "Si6", "bonds_angstrom": {"F290": 1.611, "Ge16": 2.344, "Ge9": 2.35, "Si5": 2.419}, "bond_angles_degrees": [106.9, 107.1, 107.8, 108.7, 110.6, 115.5], "iao_charge": 0.62, "iao_charge_in_the_clean_stack": 0.11}], "new_bonds_angstrom": {"Si6–F290": 1.61}, "largest_move_of_a_host_atom_angstrom": {"within 5 Å": 0.14, "beyond": 0.03}, "included_correction_for_periodic_images_eV": 0.0, "near_atoms_angstrom": {"Si6": [-0.28, -0.25, 0.71], "F290": [0.28, 0.25, -0.71], "Ge9": [1.56, -1.09, 1.91], "Ge16": [-1.13, 1.59, 1.89], "Si5": [-1.92, -2.03, 0.62], "O276": [1.07, -0.59, -2.96], "O213": [-0.84, 1.48, -2.75], "Si131": [-0.46, -0.01, -3.22], "O161": [-1.65, -0.94, -2.65], "O111": [2.26, -2.15, -1.02], "O115": [-2.33, -2.65, -0.85], "O117": [-2.55, 2.5, -0.96], "Si243": [2.38, -1.5, -2.5], "Si257": [-1.97, 2.61, -2.47], "Si21": [-2.51, 0.25, 3.26], "Si22": [0.35, -2.55, 3.3], "O113": [3.27, 2.43, -1.0], "Si13": [-3.75, -1.06, 1.72], "Si14": [-0.9, -3.78, 1.74]}}], "run_times": ["r²SCAN relaxation in our DFT code, 23 runs (288 to 290 atoms): 189 to 1,584 s each on 16 vCPUs (AMD EPYC, AMD EPYC 9755, AMD EPYC 9R45, Intel Xeon, Intel Xeon 6975P-C).", "search of the defect's forms with the learned potential PET-MAD, 5 runs (288 to 290 atoms): 180 to 619 s each on 16 vCPUs (AMD EPYC).", "r²SCAN single point with a search for lower states in our DFT code, 10 runs (288 to 290 atoms): 196 to 703 s each on 32 vCPUs (AMD EPYC, AMD EPYC 9755, Intel Xeon).", "r²SCAN rough single points on the proposed forms in our DFT code, 7 runs (288 to 290 atoms): 107 to 448 s each on 16 vCPUs (AMD EPYC, Intel Xeon, Intel Xeon 6975P-C).", "r²SCAN relaxation in our DFT code, 11 runs (288 to 290 atoms): 170 to 1,107 s each on 32 vCPUs (AMD EPYC, AMD EPYC 9755, Intel Xeon).", "HSE06 relaxation in our DFT code, 6 runs (289 to 290 atoms): 404 to 1,399 s each on 32 vCPUs (AMD EPYC, AMD EPYC 9755, Intel Xeon).", "HSE06 single point with a search for lower states in our DFT code, 4 runs (288 to 289 atoms): 74 to 87 s each on one H200.", "HSE06 relaxation in our DFT code, 2 runs (288 atoms): 27 to 47 s each on one H200.", "HSE06 relaxation in our DFT code (288 atoms): 37 s on one H100.", "HISS single point with a search for lower states in our DFT code, 3 runs (288 atoms): 84 to 104 s each on one H200.", "HISS single point with a search for lower states in our DFT code (289 atoms): 105 s on one H100.", "TASK single point with a search for lower states in our DFT code, 4 runs (288 to 289 atoms): 206 to 634 s each on 32 vCPUs (AMD EPYC).", "relaxations with a learned potential, and not DFT, 8 runs (289 to 290 atoms): 6 to 14 s each on one shared H100.", "HSE06 single point with a search for lower states in our DFT code, 2 runs (289 to 290 atoms): 1,236 to 3,326 s each on 60 vCPUs (AMD EPYC, Intel Xeon).", "HISS single point with a search for lower states in our DFT code (289 atoms): 4,096 s on 60 vCPUs (Intel Xeon).", "HSE06 single point with a search for lower states in our DFT code, 2 runs (290 atoms): 74 to 81 s each on one H100.", "r²SCAN relaxation in our DFT code (289 atoms): 15 s on one H100."]}